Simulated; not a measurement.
{"formula": "La4Rh3", "space_group": "I-43d", "property": "Raman spectrum", "method": {"name": "harmonic modes at Γ, from force constants by perturbation theory in r²SCAN", "program": "The DFT code, with our own scripts for the modes and their symmetries", "known_error": "In our tests on 8 metals, half of 23 measured Raman lines were met within 2.1%, but three were 13 to 15% off."}, "notes": ["The lines' areas aren't calculated.", "The k-points can move a metal's low modes far: in our tests a denser mesh raised one by half in one metal, and made a large imaginary one real in another."], "caution": "Some of these results are doubtful; see the notes after them.", "structure": {"cell": {"a": 8.989}, "sites": [["La", "16c", 0.0535, 0.0535, 0.0535], ["Rh", "12a", 0.375, 0, 0.25]], "relaxed_in": "r²SCAN", "starting_structure": "a measured one from the Crystallography Open Database"}, "values": {"lines_allowed_by_symmetry": 9, "strongest_line_cm-1": null, "strongest_line_percent_of_area": null, "strongest_line_efficiency_1e-9_per_cm_per_sr": null, "total_efficiency_1e-9_per_cm_per_sr": null, "lines": [{"frequency_cm-1": 42, "symmetry": "T2", "kinetic_energy_and_motion": "La 59%, Rh 41%"}, {"frequency_cm-1": 47, "symmetry": "E", "kinetic_energy_and_motion": "Rh 97%"}, {"frequency_cm-1": 51, "symmetry": "T2", "kinetic_energy_and_motion": "Rh 74%, La 26%"}, {"frequency_cm-1": 78, "symmetry": "A1", "kinetic_energy_and_motion": "La 100%"}, {"frequency_cm-1": 79, "symmetry": "T2", "kinetic_energy_and_motion": "Rh 60%, La 40%"}, {"frequency_cm-1": 90, "symmetry": "T2", "kinetic_energy_and_motion": "La 92%"}, {"frequency_cm-1": 96, "symmetry": "E", "kinetic_energy_and_motion": "La 97%"}, {"frequency_cm-1": 103, "symmetry": "T2", "kinetic_energy_and_motion": "Rh 81%, La 19%"}, {"frequency_cm-1": 139, "symmetry": "E", "kinetic_energy_and_motion": "La 100%"}], "optical_modes_by_where_symmetry_allows_them": {"Raman": "A1 + 3E", "Raman and infrared": "5T2", "neither Raman nor infrared": "2A2 + 5T1"}}, "ground_state": {"method": "r²SCAN", "program": "dft", "energy_above_hull_meV_per_atom": 0, "magnetic_order": "none"}, "notes_on_the_results": {"notes": ["In r²SCAN the crystal has no gap, so any laser would be in resonance.", "A separate calculation of its harmonic spectrum, by frozen waves, found no imaginary mode at its own wavevectors."]}, "run_times": {"this_property": ["r²SCAN DFPT Γ-point phonons with their ground state (14 atoms, 7×7×7 k-mesh): 20 min on 16 vCPUs (AMD EPYC)."]}}